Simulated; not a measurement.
{"formula": "Ta3S2", "space_group": "I4/mmm", "property": "optical response and colour of a metal", "method": {"name": "r²SCAN+rVV10", "program": "dft", "known_error": "In our tests on 21 metals, its reflectance near 633 nm missed the measured one by 4 percentage points in the median, but by 19 to 28 in copper, TiN and AuAl₂, and in an earlier test by 38 in VN."}, "notes": ["The spectrum is that of independent particles, without local fields or spin–orbit coupling. The free electrons' damping isn't calculated, but taken as 0.1 eV. The transitions between bands are smeared by 0.1 eV, and their lifetimes, which would smooth peaks and dips, are left out.", "A reflectance is a flat surface's at normal incidence, and the colour is that of its mirror reflection in daylight. They and ε are means over polarisations. The film is free-standing and has that mean ε, and the sunlight is AM1.5G. The sphere is far smaller than the wavelength, and a value for a range is a mean over photon energy.", "Local fields would change ε most for light polarised perpendicular to its layers.", "The lowest plasmon is taken as the first energy at which ε₁ rises through zero with an ε₂ under 2, or under 5 if that zero is sharp. The strongest peak of energy loss can lie far higher. Over 8 eV ε₁ often grazes zero, so the plasmon can be many eV wide, and another zero could have counted. Its energy hasn't been tested against measurement."], "structure": {"cell": {"a": 3.309, "c": 15.81}, "sites": [["Ta", "2a", 0, 0, 0], ["Ta", "4e", 0, 0, 0.3977], ["S", "4e", 0, 0, 0.1677]], "relaxed_in": "r²SCAN+rVV10", "starting_structure": "a guess, made by putting other elements into a known structure and scaling its cell"}, "values": {"unscreened_plasma_energy_of_free_electrons_eV": 4.69, "least_unscreened_plasma_energy_over_polarisations_eV": 1.99, "polarisation_of_plasmon_and_onset": "across c", "lowest_plasmon_eV": 22.78, "interband_onset_eV": null, "reflectance_percent": {"450 nm": 42, "550 nm": 55, "633 nm": 58, "650 nm": 59}, "permittivity_at_633_nm": {"ε1": -4.9, "ε2": 17}, "interband_ε2": {"0.5 eV": 64, "0.75 eV": 45, "1 eV": 29, "1.25 eV": 25, "1.5 eV": 26, "2 eV": 16, "3 eV": 9.0, "5 eV": 11}, "plasmonic_quality_−ε1/ε2_at_633_nm": 0.3, "colour_CIELAB": {"L*": 79, "a*": -1, "b*": 12, "C*": 12}, "sunlight_absorbed_by_an_opaque_piece_percent": 41, "daylight_through_a_10_nm_film_percent": 31, "width_of_hyperbolic_range_eV": 0.0, "absorption_of_a_small_sphere_in_water_um2_per_um3": {"400 to 700 nm": 19, "700 to 1350 nm": 4.8}, "mean_interband_ε2_from_800_to_2500_nm": 36}, "ground_state": {"method": "r²SCAN+rVV10", "program": "dft", "energy_above_hull_meV_per_atom": 140, "magnetic_order": "none"}, "notes_on_the_results": {"notes": ["The free electrons' plasma energy is 4.69 eV (5.6 across c and 2.0 along c). The plasmon is given for light polarised across c, where the crystal conducts best. That polarisation's ε₁ first rises through zero at 3.41 eV, but with an ε₂ of 7.6 that is too damped to count as a plasmon. The lowest zero that is sharp, or has little loss, is the plasmon at 22.78 eV.", "Up to 8 eV, the mean ε₂ of the transitions between bands has a local peak of 14 at 6.4 eV. For light polarised across c, the ε₂ of the transitions between bands is already over 1 at 0.3 eV, the lowest energy that is looked at, so no onset is given. A clear window, in which it stays under 1 just above the plasmon, is looked for only where the plasmon lies under 5 eV.", "At 633 nm, by axis, ε is −9.9 + 17i across c and 5.0 + 16i along c. Depending on the polarisation, it reflects 65% across c and 45% along c, a contrast of 19 points by the unrounded values.", "Between 0.5 and 5 eV, a small sphere of it in water absorbs with its most prominent peak at 3.58 eV, where its cross-section for each volume is 33 μm² per μm³ and ε is 0.63 + 7.2i for the polarisation that absorbs most. The sphere's plasmon needs ε₁ near −3.5 and a small ε₂.", "From 0.3 eV, the lowest energy that is looked at, to 3.41 eV, ε₁ is negative for one polarisation and positive for another, and that is the widest of several such stretches. But to count as hyperbolic it has to be larger in size than ε₂ in both, and no such range is 0.05 eV wide. Within that stretch it comes nearest at 0.60 eV, where ε is −77 + 91i across c and 24 + 31i along c.", "The remaining notes are on the crystal's structure and ground state.", "The crystal lies 140 meV per atom above another structure of this formula, a measured one (COD 4344349) in space group Aem2.", "Spin–orbit coupling takes the ground state's density of states at the Fermi level from 0.36 to 0.43 per eV per atom."]}, "run_times": {"this_property": ["r²SCAN+rVV10 single point with independent-particle optics (5 atoms, 675 k-points, 42 empty bands): 6.2 min on 4 vCPUs (AMD EPYC)."]}}